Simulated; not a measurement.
{"formula": "Cs4RbKAs2", "space_group": "P-6m2", "property": "orbital make-up of the electronic states", "method": {"name": "r²SCAN+rVV10, with Löwdin's projections of the states", "program": "our DFT code", "known_error": "In our tests on 61 crystals, our DFT code and VASP agreed within 0.05 eV on a centre and 1 point on a share nine times in ten, but another choice of orbitals often changes a share by 10 to 60% of itself, and typically moves a centre by 0.1 eV, or by 0.3 for an early metal's d and 0.7 for a metal's p."}, "notes": ["Our DFT code projects the states on free atoms' orbitals, made orthogonal by Löwdin's method, and our own script averages over energy, so counts and shares are approximate.", "A shell's centre is the mean energy of the middle 80% of its filled states, over all its element's atoms, and its marks are the means around their 10% and 90% points. Its count includes its share of the bonds, so a formally empty shell has one too.", "Energies are from the valence-band top, and states are counted down to −17 eV. A shell may have gaps between its marks, so its centre is a mean and needn't be a level. Weight in a distant band can pull a mark far out, and the centre too.", "The shares of the highest filled and the lowest empty state are means over any states that are degenerate with them. Those within 0.3 eV can differ, since a flatter band nearby can outweigh that state.", "The empty d shell of Cs isn't projected on, so the other atoms' shares take in part of that weight.", "These states are calculated without spin–orbit coupling, which would split Cs 5p and Rb 4p."], "caution": "Some of these results are doubtful; see the notes after them.", "structure": {"cell": {"a": 5.971, "c": 11.353}, "sites": [["Cs", "2g", 0, 0, 0.3334], ["Cs", "2h", "1/3", "2/3", 0.1664], ["Rb", "1e", "2/3", "1/3", 0], ["K", "1f", "2/3", "1/3", 0.5], ["As", "1a", 0, 0, 0], ["As", "1d", "1/3", "2/3", 0.5]], "relaxed_in": "r²SCAN+rVV10", "starting_structure": "a calculated one from the Open Quantum Materials Database"}, "values": {"filled_shells": {"Cs 5p": {"electrons_per_atom": 6.0, "centre_eV": -10.02, "lower_mark_eV": -10.5, "upper_mark_eV": -9.5}, "Rb 4p": {"electrons_per_atom": 6.0, "centre_eV": -12.28, "lower_mark_eV": -12.4, "upper_mark_eV": -12.1}, "K 3p": {"electrons_per_atom": 6.0, "centre_eV": -15.12, "lower_mark_eV": -15.3, "upper_mark_eV": -15.0}, "As 4s": {"electrons_per_atom": 1.8, "centre_eV": -8.4, "lower_mark_eV": -9.2, "upper_mark_eV": -8.3}, "As 4p": {"electrons_per_atom": 4.8, "centre_eV": -0.42, "lower_mark_eV": -0.8, "upper_mark_eV": -0.1}}, "shares_within_0.3_eV_of_the_valence_band_top_percent": {"As 4p": 88, "the rest": 12}, "shares_within_0.3_eV_of_the_conduction_band_bottom_percent": {"As 4s": 12, "As 4p": 11, "the rest": 76}, "shares_of_the_highest_filled_state_percent": {"As 4p": 93, "the rest": 7}, "shares_of_the_lowest_empty_state_percent": {"As 4s": 15, "the rest": 85}}, "ground_state": {"method": "r²SCAN+rVV10", "program": "our DFT code", "energy_above_hull_meV_per_atom": 1, "magnetic_order": "none"}, "notes_on_the_results": {"notes": ["The highest energy at which Cs 5p holds most of the states is −9.39 eV, and the next band begins 0.70 eV above that. The highest energy at which Rb 4p holds most of the states is −12.14 eV, and the next band begins 1.45 eV above that. The highest energy at which K 3p holds most of the states is −15.04 eV, and the next band begins 2.60 eV above that.", "The rest of the states lies in shells that aren't named, such as most elements' outer s, or in no orbital, as between the atoms. At the conduction-band bottom it is so large that the named shells are a poor description. Most metals' empty p shells aren't projected on, so their neighbours' counts and shares take in part of that weight.", "The remaining notes are on the crystal's structure and ground state.", "In r²SCAN+rVV10, a gap as narrow as this crystal's is often half the real one, or less."]}, "run_times": {"this_property": ["Our DFT code, r²SCAN+rVV10 single point with density of states (8 atoms, 108 k-points, 605-point k-mesh for the density of states): 40 s on 16 vCPUs (Intel Xeon)."]}}